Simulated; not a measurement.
{"formula": "K4Au8Ga", "space_group": "C2/m", "property": "electric field gradients and quadrupole couplings", "method": {"name": "r²SCAN", "program": "dft", "known_error": "These runs use's own PAW data, which differ from the ground state's."}, "notes": ["The gradients are for atoms at rest. Vzz is the tensor's principal value of largest size. A coupling is the size of eQVzz/h, for the isotope's tabulated quadrupole moment Q (Stone, IAEA, INDC(NDS)-0833, 2021). A site's number counts its element's sites in the structure's order.", "Spin–orbit coupling is left out, which can move the gradients at and beside Au. In our tests it moved some heavy elements' by next to nothing, and Bi's in Bi₂Se₃ by over half."], "caution": "Some of these results are doubtful; see the notes after them.", "values": {"sites": {"K1": {"Vzz_1e21_V_per_m2": -1.01, "asymmetry": 0.99, "isotope": "39K", "quadrupole_coupling_size_MHz": 1.47, "highest_NQR_line_MHz": 0.847}, "K2": {"Vzz_1e21_V_per_m2": 0.93, "asymmetry": 0.87, "isotope": "39K", "quadrupole_coupling_size_MHz": 1.35, "highest_NQR_line_MHz": 0.757}, "K3": {"Vzz_1e21_V_per_m2": 0.66, "asymmetry": 0.49, "isotope": "39K", "quadrupole_coupling_size_MHz": 0.968, "highest_NQR_line_MHz": 0.503}, "K4": {"Vzz_1e21_V_per_m2": -0.53, "asymmetry": 0.09, "isotope": "39K", "quadrupole_coupling_size_MHz": 0.772, "highest_NQR_line_MHz": 0.387}, "Au1": {"Vzz_1e21_V_per_m2": -27.7, "asymmetry": 0.32, "Vzz_axis": "at 33° to its shortest bond (to Au)", "isotope": "197Au", "quadrupole_coupling_size_MHz": 367, "highest_NQR_line_MHz": 187}, "Au2": {"Vzz_1e21_V_per_m2": -28.7, "asymmetry": 0.45, "Vzz_axis": "at 26° to its shortest bond (to Au)", "isotope": "197Au", "quadrupole_coupling_size_MHz": 380, "highest_NQR_line_MHz": 196}, "Au3": {"Vzz_1e21_V_per_m2": -33.8, "asymmetry": 0.03, "Vzz_axis": "towards a neighbouring Ga", "isotope": "197Au", "quadrupole_coupling_size_MHz": 448, "highest_NQR_line_MHz": 224}, "Au4": {"Vzz_1e21_V_per_m2": -37.8, "asymmetry": 0.07, "Vzz_axis": "towards a neighbouring Ga", "isotope": "197Au", "quadrupole_coupling_size_MHz": 500, "highest_NQR_line_MHz": 250}, "Au5": {"Vzz_1e21_V_per_m2": -29.5, "asymmetry": 0.15, "Vzz_axis": "at 30° to its shortest bond (to Au)", "isotope": "197Au", "quadrupole_coupling_size_MHz": 390, "highest_NQR_line_MHz": 196}, "Au6": {"Vzz_1e21_V_per_m2": -27.6, "asymmetry": 0.23, "Vzz_axis": "at 38° to its shortest bond (to Au)", "isotope": "197Au", "quadrupole_coupling_size_MHz": 366, "highest_NQR_line_MHz": 184}, "Au7": {"Vzz_1e21_V_per_m2": -27.1, "asymmetry": 0.6, "Vzz_axis": "at 26° to its shortest bond (to Ga)", "isotope": "197Au", "quadrupole_coupling_size_MHz": 359, "highest_NQR_line_MHz": 190}, "Ga": {"Vzz_1e21_V_per_m2": 8.54, "asymmetry": 0.32, "isotope": "69Ga", "quadrupole_coupling_size_MHz": 35.3, "highest_NQR_line_MHz": 17.9}}}, "structure": {"cell": {"a": 21.019, "b": 5.691, "c": 11.018, "beta": 97.21}, "sites": [["K", "4i", 0.0144, 0, 0.3343], ["K", "4i", 0.2159, 0, 0.398], ["K", "4i", 0.2756, 0, 0.0928], ["K", "4i", 0.4533, 0, 0.1575], ["Au", "2a", 0, 0, 0], ["Au", "2d", 0, 0.5, 0.5], ["Au", "4i", 0.1243, 0, 0.9262], ["Au", "4i", 0.2908, 0, 0.7676], ["Au", "4i", 0.4008, 0, 0.6481], ["Au", "8j", 0.1023, 0.2501, 0.1321], ["Au", "8j", 0.1175, 0.2621, 0.5786], ["Ga", "4i", 0.1739, 0, 0.7363]], "relaxed_in": "r²SCAN", "starting_structure": "a calculated one from the Materials Project"}, "ground_state": {"method": "r²SCAN", "program": "dft", "energy_above_hull_meV_per_atom": 0, "magnetic_order": "none"}, "notes_on_the_results": {"notes": ["By Löwdin's projections in the DFT code, Au3's d orbitals hold 9.78 electrons, and dxy + dx²−y² − (dxz + dyz)/2 − dz² is +0.12, with z along the axis of Vzz; Au4's d orbitals hold 9.77 electrons, and dxy + dx²−y² − (dxz + dyz)/2 − dz² is +0.12, with z along the axis of Vzz; Au5's d orbitals hold 9.80 electrons, and dxy + dx²−y² − (dxz + dyz)/2 − dz² is +0.07, with z along the axis of Vzz. These counts move charge from anions to cations, so they compare only between sites with like neighbours, and to about 0.03 electron. A positive imbalance makes Vzz more positive, but uneven p orbitals, which aren't counted, often outweigh it.", "The gradient at Au1, Au2, Au3, Au4, Au5, Au6 and Au7 is less sure than the known error says. Those of linear gold(I) were 11 to 38% too small, and those of square-planar gold(III) up to 1.9 mm/s off, most of all where the measured one is near zero.", "At K1, K2, K3, K4 and Ga, a coarser mesh of k-points may change the gradient by up to a quarter, or by 0.04 × 10²¹ V/m² where it is small.", "Where the asymmetry is near 1, Vzz's sign and axis say little."]}, "run_times": {"this_property": ["r²SCAN single point with electric field gradients (26 atoms, 160 k-points): 42 s on 16 vCPUs (Intel Xeon).", "r²SCAN single point with electric field gradients on a coarser k-mesh as a check (26 atoms, 80 k-points): 2.6 min on 4 vCPUs (Intel Xeon).", "r²SCAN single point (26 atoms, 162 k-points): 54 s on 16 vCPUs (AMD EPYC).", "Together these used 36 vCPU-minutes."]}}